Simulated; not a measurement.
{"formula": "SrPb2(BO3)2", "space_group": "P-3", "property": "effective masses", "method": {"name": "r²SCAN+rVV10 without spin–orbit coupling or phonons, as the bare bands' conductivity masses, averaged over each edge's carriers at 300 K", "program": "The DFT code and BoltzTraP2 26.3.1", "known_error": "We have no test on bands as narrow as its holes', whose masses depend strongly on the functional, and whose real carriers often hop as small polarons, while in our tests the electrons' masses of 12 semiconductors were 8% off HSE06's."}, "notes": ["A carrier's mass is the harmonic mean over directions.", "The distance to the next band is the least at one k-point, among the states within 0.1 eV of the edge.", "Spin–orbit coupling on its heavy atoms can change the masses markedly.", "Coordinates of k are in the reciprocal axes of the conventional cell.", "The remaining notes are on the crystal's structure and ground state.", "The gap in r²SCAN+rVV10 is typically 20 to 30% too narrow, by our tests."], "values": {"electron_mass_mₑ": 1.2, "electron_masses_by_direction_mₑ": {"in the ab plane": 0.9, "along c": 5.8}, "electron_density_of_states_mass_mₑ": 3.2, "effective_density_of_conduction_states_at_300_K_per_cm3": 1.5e+20, "conduction_bottom_at": "M", "distance_to_the_next_conduction_band_eV": 0.96, "hole_mass_mₑ": 4.1, "hole_masses_by_direction_mₑ": {"in the ab plane": 4.5, "along c": 3.4}, "hole_density_of_states_mass_mₑ": 12, "effective_density_of_valence_states_at_300_K_per_cm3": 1.1e+21, "valence_top_at": "near k = (0, 0.3, 0.46)", "distance_to_the_next_valence_band_eV": 0.24}, "structure": {"cell": {"a": 5.104, "c": 8.218}, "sites": [["Sr", "1a", 0, 0, 0], ["Pb", "2d", "1/3", "2/3", 0.3413], ["B", "2d", "1/3", "2/3", 0.8045], ["O", "6g", 0.0572, 0.4035, 0.8064]], "relaxed_in": "r²SCAN+rVV10", "starting_structure": "a calculated one from the Alexandria database"}, "ground_state": {"method": "r²SCAN+rVV10", "program": "dft", "energy_above_hull_meV_per_atom": 38, "magnetic_order": "none"}, "run_times": {"this_property": ["r²SCAN+rVV10 single point with band energies, 2 runs (11 atoms, 48 k-points): 5 s (bands at 1 k-point) and 9 s (bands at 56 k-points) on 4 vCPUs (AMD EPYC).", "r²SCAN+rVV10 single point with band energies, 4 runs (11 atoms, 48 k-points): from 10 s (bands at 320 k-points) to 15 s (bands at 262 k-points) on 16 vCPUs (AMD EPYC), summing to 48 s.", "BoltzTraP2, band interpolation and Boltzmann transport (11 atoms, 4 bands, 561 irreducible k-points): 7 s on 4 vCPUs (AMD EPYC).", "Together these used 14 vCPU-minutes."]}}